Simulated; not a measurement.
{"material": "amorphous Ta₅₃Nb₄₇ oxide", "family": "amorphous high-κ oxides", "design": {"base": "Ta", "second": "Nb", "second_percent": 47, "third": null, "third_percent": 0, "fourth": null, "fourth_percent": 0, "nitrogen": 0}, "nominal_atomic_percent": {"Nb": 13.43, "O": 71.43, "Ta": 15.14}, "method": "The learned potential PET-MAD-S 1.6 cooled 6 melts of about 98 atoms (starting temperature 3800 to 4400 K) at 83 to 98 K/ps, with its pressure corrected to DFT's, to 45% of their starting temperature, and then to 300 K in a few ps. r²SCAN+rVV10 then relaxed each glass's atoms and volume at 0 K. Springs kept the hot anions from pairing. So fast a quench leaves more disorder than a real glass has, and the composition may really crystallise or unmix. VASP then calculated the cells in r²SCAN+rVV10 at one k-point, without spin. A learned potential proposes how the ions follow a strain or a field, and directions in which it slides are pinned. That can leave one cell's modulus a fifth too high. The moduli are Voigt's averages, an upper bound. Neighbours are counted within 1.32 times the cation's usual distance to its three nearest anions, and their means are over the cations. The mean bond length averages each kind of bond's median. The formation energy is from the elements' crystals and molecules, with no correction. The electrons' responses are plain r²SCAN's. The spectrum is of independent electrons on a finer mesh, with the empty bands raised by HSE06's shift. Tauc's line is fitted where α is 30,000 to 200,000 per cm, and no gap is given where it ends well below the cells' lowest transitions. The index is at 633 nm, from ε∞ in a finite field, with that spectrum's dispersion.", "check_against_measurements": {"summary": "Against measurements on dense films and bulk glasses of oxides and oxynitrides, this method's mean error, and its root-mean-square error in a change, were: density 1% low and 5% (45 cases); Young's modulus 18% low and 21% (29 cases); index 1% high and 3% (34 cases); dielectric constant κ 3% low and 37% (76 cases); Tauc gap 13% low and 23% (31 cases, and 1 with no value). Over amorphous materials of all sorts, they were 1% high and 2% for 50 bond lengths, and 1% high and 13% for 53 coordination numbers. No formation energy or thermal conductivity was compared.", "properties": {"density": {"bar": "met", "least_change_taken_as_resolved": "12%"}, "Young's modulus": {"bar": "missed, with an error in a change of 21% (23% among films), against a bar of 11% and 64% for predicting no change", "least_change_taken_as_resolved": "26%"}, "refractive index": {"bar": "missed, with an error in a change of 4.1% among films, against a bar of 3.5% and 19% for predicting no change", "least_change_taken_as_resolved": "7%"}, "dielectric constant κ": {"bar": "missed, with an error in a change of 37% (45% among films), against a bar of 15% and 90% for predicting no change", "least_change_taken_as_resolved": "57%"}, "Tauc gap": {"bar": "missed, with an error in a change of 23%, against a bar of 9% and 39% for predicting no change", "least_change_taken_as_resolved": "26%"}, "mean bond length": {"bar": "missed, with an error in a change of 2.7% among films, against a bar of 2% and 22% for predicting no change", "least_change_taken_as_resolved": "4%"}, "mean coordination number": {"bar": "missed, with an error in a change of 13% (15% among films), against a bar of 10% and 69% for predicting no change", "least_change_taken_as_resolved": "17%"}}}, "density_g_per_cm3": {"mean": 5.555, "standard_error": 0.101, "cells": 6}, "youngs_modulus_gpa": {"mean": 68.892, "standard_error": 3.715, "cells": 6}, "refractive_index": {"mean": 2.079, "standard_error": 0.027, "cells": 4}, "static_dielectric_constant": {"mean": 19.479, "standard_error": 1.334, "cells": 4}, "tauc_gap_ev": {"mean": 4.34, "standard_error": 0.06, "cells": 4}, "mean_coordination": {"mean": 5.542, "standard_error": 0.046, "cells": 6}, "mean_bond_length_angstrom": {"mean": 1.952, "standard_error": 0.004, "cells": 6}, "formation_energy_ev_per_atom": {"mean": -2.92, "standard_error": 0.006, "cells": 6}, "neighbours": {"Nb": {"O": {"number": 5.481, "median_distance_angstrom": 1.946}}, "O": {"Nb": {"number": 1.031, "median_distance_angstrom": 1.946}, "Ta": {"number": 1.186, "median_distance_angstrom": 1.957}}, "Ta": {"O": {"number": 5.596, "median_distance_angstrom": 1.957}}}, "spectrum": {"note": "Near and below the gap it includes the defect states that so fast a quench leaves.", "photon_energy_ev": [3.3, 3.8, 4.3, 4.8, 5.3, 5.8, 6.3, 6.8, 7.3], "epsilon_2": [0.0, 0.0, 0.032, 0.722, 2.711, 4.644, 5.366, 5.359, 4.953]}, "notes_on_the_results": {"remarks": ["HSE06's highest filled and lowest empty levels at Γ, which may be a defect's, lie 4.17, 4.44, 4.25, 4.31 eV apart in the cells. It puts the six levels on each side of the gap 1.06 eV further apart, on average, than r²SCAN does.", "Tauc's line is fitted to the cells' mean r²SCAN spectrum of independent electrons, raised by that much, where α is 30,000 to 200,000 cm⁻¹. α first reaches 10,000 cm⁻¹ at 4.50 eV and 100,000 cm⁻¹ at 4.95 eV.", "The cells' own indices are 2.154, 2.061, 2.032, 2.067, and those cells' mean density is 5.624 g/cm³."]}, "run_times": ["melt and quench on the learned potential PET-MAD-S 1.6, 6 runs (98 atoms): 6,275 to 8,030 s each on 4 vCPUs (AMD EPYC).", "r²SCAN+rVV10 relaxation in VASP, 6 runs (98 atoms): 383 to 1,455 s each on 16 vCPUs (AMD EPYC, Intel Xeon).", "r²SCAN response to a field in VASP, 4 runs (98 atoms): 1,919 to 2,686 s each on 16 vCPUs (AMD EPYC, Intel Xeon).", "r²SCAN+rVV10 force constants in VASP, 4 runs (98 atoms): 536 to 1,220 s each on 16 vCPUs (AMD EPYC, Intel Xeon).", "r²SCAN+rVV10 elastic constants in VASP, 6 runs (98 atoms): 798 to 1,574 s each on 16 vCPUs (AMD EPYC, Intel Xeon).", "HSE06 levels in VASP, 4 runs (98 atoms): 212 to 529 s each on 16 vCPUs (AMD EPYC, Intel Xeon).", "r²SCAN optical spectrum in VASP, 4 runs (98 atoms): 709 to 977 s each on 16 vCPUs (AMD EPYC).", "r²SCAN response to a field in VASP (again, by damped steps, as the Born charges had missed their sum rule) (98 atoms): 2,412 s on 16 vCPUs (Intel Xeon)."]}